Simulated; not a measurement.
{"formula": "CoI2", "space_group": "P-3m1", "property": "phonon spectrum", "method": {"name": "harmonic phonons by finite displacements in r²SCAN+U+rVV10", "program": "The DFT code for the forces and phonopy 4.13 for the interpolation, with our own scripts for the force constants and sums", "known_error": "In our tests of r²SCAN on magnetic insulators, mostly with a U, the highest optical frequency at Γ, without any longitudinal shift, was typically 1% from the measured one and at worst 35% (17 crystals), and the entropy, which lacks the spins' part, up to 22% too low (4)."}, "notes": ["The force constants are from frozen waves at 4 distinct wavevectors, on a superlattice that is at least 8 Å across.", "The LO–TO splitting is from Born charges and ε∞ found by perturbation theory with PBEsol+U, on the crystal as relaxed in PBEsol+U, with a U of 3.32 eV on Co, so the longitudinal modes and the highest frequency are less sure than the rest.", "The optical frequencies at Γ are without the shift of the longitudinal modes.", "The sums over the modes are given whether or not the crystal survives to each temperature, and leave out anharmonicity, thermal expansion and the spins' part.", "An instability between the calculated wavevectors could be missed, as could a weak one to a uniform strain.", "The Debye temperature is that of a Debye spectrum with the same mean frequency, and can lie far from the usual one, which rests on the sound waves.", "The dispersion's lines are in the reciprocal axes of the conventional cell, and run from Γ up to the wave that doubles the primitive cell. A point with * is interpolated, which is least sure for the lowest branches, and can make a real mode imaginary. At ζ = 0 the longitudinal modes have their shift for that direction. On a superlattice under 10 Å across, a low mode with * can be off by half or more, as one was in our test of HfVGe.", "The values leave out spin–orbit coupling.", "The remaining notes are on the crystal's structure and ground state.", "In our tests on five chlorides and bromides, the gap in r²SCAN with a U was up to 1.5 eV too narrow.", "With spin–orbit coupling a gap in r²SCAN+U+rVV10 is usually too narrow, so it needn't be nearer the real one than the gap without.", "r²SCAN+U+rVV10 can choose the wrong magnetic order, or give one to a crystal that really has none."], "caution": "Some of these results are doubtful; see the notes after them.", "structure": {"cell": {"a": 4.039, "c": 6.642}, "sites": [["Co", "1a", 0, 0, 0], ["I", "2d", "1/3", "2/3", 0.2357]], "relaxed_in": "r²SCAN+U+rVV10 (U = 2.3 eV on Co)", "starting_structure": "a calculated one from the Materials Project"}, "values": {"has_imaginary_modes": false, "highest_frequency_cm-1": 179, "optical_frequencies_at_gamma_cm-1": [70, 70, 120, 143, 143, 166], "highest_longitudinal_frequency_at_gamma_cm-1": 173, "frequencies_at_zone_boundary_cm-1": {"A": [18, 18, 36, 66, 66, 114, 144, 144, 178], "L": [61, 71, 72, 80, 95, 122, 130, 140, 178], "M": [66, 67, 73, 80, 95, 120, 129, 141, 179]}, "dispersion_cm-1": {"(ζ, 0, 0)": {"ζ = 0": [0, 0, 0, 70, 70, 121, 143, 166, 169], "ζ = 1/8*": [9, 21, 39, 72, 79, 118, 142, 160, 171], "ζ = 1/4*": [29, 41, 71, 76, 95, 114, 142, 145, 176], "ζ = 3/8*": [51, 57, 76, 85, 100, 115, 131, 141, 179], "ζ = 1/2": [66, 67, 73, 80, 95, 120, 129, 141, 179]}, "(ζ, ζ, 0)": {"ζ = 0": [0, 0, 0, 70, 70, 121, 143, 166, 169], "ζ = 1/6*": [33, 52, 76, 83, 93, 113, 135, 150, 173], "ζ = 1/4*": [50, 77, 83, 89, 94, 114, 127, 151, 169], "ζ = 1/3*": [56, 79, 79, 99, 99, 113, 123, 159, 159], "ζ = 1/2": [66, 67, 73, 80, 95, 120, 129, 141, 179]}, "(0, 0, ζ)": {"ζ = 0": [0, 0, 0, 70, 70, 121, 143, 143, 173], "ζ = 1/8*": [7, 7, 13, 70, 70, 120, 143, 143, 174], "ζ = 1/4*": [12, 12, 25, 68, 68, 117, 144, 144, 176], "ζ = 3/8*": [16, 16, 33, 66, 66, 115, 144, 144, 178], "ζ = 1/2": [18, 18, 36, 66, 66, 114, 144, 144, 178]}}, "density_of_states": {"bin_width_cm-1": 10, "percent_of_modes": [0, 1, 2, 3, 4, 7, 5, 16, 7, 9, 2, 11, 6, 4, 9, 4, 4, 8]}, "mean_frequency_cm-1": 102, "mean_frequency_by_element_cm-1": {"Co": 132, "I": 87}, "debye_temperature_of_the_mean_frequency_K": 196, "widest_gap_cm-1": 0, "zero_point_energy_meV_per_atom": 19.0, "vibrational_free_energy_meV_per_atom": {"50 K": 17, "100 K": 10, "200 K": -20, "298 K": -62, "600 K": -234, "1000 K": -523}, "vibrational_entropy_J_per_K_mol_atoms": {"50 K": 8.4, "100 K": 20.4, "200 K": 35.9, "298 K": 45.5, "600 K": 62.8, "1000 K": 75.5}, "isochoric_heat_capacity_J_per_K_mol_atoms": {"50 K": 13.2, "100 K": 20.6, "200 K": 23.7, "298 K": 24.4, "600 K": 24.8, "1000 K": 24.9}, "isochoric_specific_heat_at_298_K_J_per_g_K": 0.234, "mean_on_site_force_constant_N_per_m": {"Co": 67, "I": 65}, "rms_displacement_along_one_axis_at_298_K_Å": {"Co": 0.142, "I": 0.134}, "rms_displacement_along_one_axis_at_0_K_Å": {"Co": 0.052, "I": 0.044}, "rms_displacement_by_axis_at_298_K_Å": {"Co": {"c": 0.184, "perpendicular to c": 0.116}, "I": {"c": 0.157, "perpendicular to c": 0.121}}}, "measured": ["Measured: heat capacity 75.71 J/(mol K) (298.15 K).", "Measured: heat capacity 75.7 J/(mol K) (298.15 K).", "Measured: standard entropy 153 J/(mol K) (298 K).", "Measured: standard entropy 153 J/(mol K), or 51 J/(K·mol of atoms) (298 K)."], "ground_state": {"method": "r²SCAN+U+rVV10", "program": "dft", "energy_above_hull_meV_per_atom": 0, "magnetic_order": "antiferromagnetic"}, "notes_on_the_results": {"notes": ["The zone's boundary is listed only where a wave doubles the cell. The softest mode there has 80% of its kinetic energy on I and 20% on Co, and moves the atoms mostly perpendicular to c.", "The spectrum has no gap wider than 6 cm⁻¹.", "The displacements are rough, since they rest on long waves that slide layers, chains or molecules past one another.", "The forces are those of its calculated antiferromagnetic order at 0 K."]}, "run_times": {"this_property": ["r²SCAN+U+rVV10 single point (6 atoms, 144 k-points, spin-polarised): 15 s on 4 vCPUs (AMD EPYC).", "r²SCAN+U+rVV10 single point, 15 runs (spin-polarised): from 14 s (6 atoms, 144 k-points) to 29 s (12 atoms, 72 k-points) on 16 vCPUs (AMD EPYC), summing to 5.7 min.", "PBEsol+U single point, 4 runs (6 atoms, spin-polarised): from 6 s to 8 s (both of those: 72 k-points) on 4 vCPUs (AMD EPYC), summing to 26 s.", "PBEsol+U search for the lowest filling of the orbitals, 2 runs (6 atoms, 36 k-points, spin-polarised, light settings): 5 to 13 s each on 4 vCPUs (AMD EPYC).", "PBEsol+U relaxation, 2 runs (6 atoms, spin-polarised): 15 s (72 k-points, 7 steps) and 17 s (225 k-points, 4 steps) on 4 vCPUs (AMD EPYC).", "PBEsol+U single point with band energies, 4 runs (6 atoms, 225 k-points, spin-polarised): from 13 s (bands at 12 k-points) to 19 s (bands at 37 k-points) on 4 vCPUs (AMD EPYC), summing to 65 s.", "PBEsol+U DFPT permittivity and Born charges with their ground state (6 atoms, 144 k-points, further k-points of its own for the field's response, spin-polarised): 61 s on 16 vCPUs (AMD EPYC).", "phonopy, phonon spectrum and thermal properties from given force constants (3 atoms): 2 s on 4 vCPUs (AMD EPYC).", "phonopy, phonon density of states from given force constants (3 atoms): 2 s on 4 vCPUs (AMD EPYC).", "phonopy, phonon dispersion from given force constants (3 atoms): 2 s on 4 vCPUs (AMD EPYC).", "Together these used 2.0 vCPU-hours."]}}